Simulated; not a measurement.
{"material": "amorphous SiO₂/largely crystalline HfO₂ with an oxide layer of 50% Ce and 50% Li", "family": "dipole layers between amorphous silica and largely crystalline hafnia", "design": {"dopant": "Li", "codopant": "Ce", "share": 50}, "added_cations_1e14_per_cm2": {"Ce": 3.63, "Li": 3.63}, "method": "Learned potentials made this structure. NEP89 quenched the two films, and PET-MAD relaxed them, and then, with every mass set to 25 u, melted the middle of the stack at 5000 K, held it at 3200 K for 4.5 ps, cooled it to 1400 K in 9 ps and then to 100 K, and relaxed it. r²SCAN at 500 eV (PAW, Γ point, dipole correction) then relaxed it for up to 12 steps, towards 0.12 eV/Å. Atoms tagged 0 stayed where the potentials put them, and those tagged 2 moved as one body. The undoped stacks' and crystalline oxides' values were calculated beforehand in the DFT code, with the same PAW files. A threshold shift is the vacuum step of a blank, which is the same stack with a layer of HfO₂, less this stack's.", "check_against_measurements": "This method missed its check: for six elements, differences between mean shifts were 0.32 V off, where 0.25 was allowed and predicting no change gives 0.44. That supports a large change's direction, and not its size. The other quantities are unchecked. No measured shift was compared for Ce. No measured shift was compared for Li.", "limits": "There is no silicon channel, gate metal or fixed charge, and the layer was put at the interface by hand. The potentials have no explicit long-range electrostatics. PET-MAD's energies favour large dipoles more than r²SCAN's do, so it probably exaggerates differences between layers. The slab's free faces can set its gap. The melt's height is fixed by an assumed volume for each oxide, which the added thickness mostly repeats.", "note": "This is one small glass. Its step scatters from glass to glass by 0.6 to 1.2 V, depending on the layer, so only the mean of many is a prediction. A state's shares are as the DFT code divides it among the atoms, and another division would give other shares.", "zero_of_the_shifts": "The blank only adds HfO₂ to HfO₂, which should shift nothing, yet its vacuum step lies 0.26 ± 0.05 V from that of the stack with no layer, for an unknown cause. So the zero of these shifts is unsure by about that much, and those from the blank were mostly more negative than the measured ones.", "threshold_shift_of_all_cells_V": {"mean": -0.729, "standard_error": 0.064, "cells": 121, "mean_from_the_stack_with_no_layer": -0.467}, "r2SCAN": {"vacuum_step_hafnia_less_silica_eV": -1.319, "slab_gap_eV": 1.097, "highest_filled_state_shares": {"Si": 0.05, "O": 0.92, "Hf": 0.0, "Ce": 0.01, "Li": 0.02}, "lowest_empty_state_shares": {"Si": 0.0, "O": 0.04, "Hf": 0.0, "Ce": 0.96, "Li": 0.0}, "threshold_shift_V": -0.161, "largest_force_left_eV_per_angstrom": 0.065, "dopants": {"Ce": {"effective_coordination_number": 3.89, "oxygen_bond_angstrom": 2.135, "share_of_its_oxygens_on_Si": 0.33, "share_of_its_oxygens_on_Hf": 0.5}, "Li": {"effective_coordination_number": 3.07, "oxygen_bond_angstrom": 1.913, "share_of_its_oxygens_on_Si": 0.5, "share_of_its_oxygens_on_Hf": 0.25}}, "Si_O_Si_bridges": 43, "oxygens_on_one_Si": 10, "O_O_bonds": 0}, "structure_from_the_learned_potentials": {"cell_angstrom": [10.5, 10.5, 29.0], "elements": "Si O Si O O O O O O Si O O Si O O O Si O O O Si O O O Si O O O O O Si O Si Si Si Si Si Si O O O O O Si Si O O O Si O O Si O Si Si O O Si O Si O O O O Si O O O O O Si O O Hf O O O O O O O O Hf Hf O Hf O O Hf O O O O O O O O O Hf Hf Hf Hf Hf Hf Hf O Hf O O O O O Hf Hf Hf Hf O O O Hf O O O Hf O O O Hf O O O O O Hf Hf O O O O Hf O Hf O O Ce Ce O O O O Ce O Li O Ce Li O Li O Li O O", "tags": "001010011000010001111111000001010000111000110110110101100110010001101110211221221112112121212112221212111221111211212211222211222212122112121221111111111111111111", "positions_angstrom": [[4.132, 8.754, 6.158], [2.688, 8.373, 5.457], [6.774, 1.255, 13.528], [7.721, 10.191, 6.52], [7.767, 0.043, 13.961], [3.812, 10.216, 6.766], [1.936, 1.716, 6.277], [4.536, 2.218, 10.442], [4.29, 6.309, 12.554], [5.612, 3.394, 6.87], [0.353, 2.418, 8.367], [10.269, 0.332, 6.873], [8.254, 7.881, 8.694], [9.422, 2.884, 10.58], [8.756, 3.938, 8.129], [3.432, 5.638, 8.577], [9.342, 2.672, 8.96], [1.98, 2.639, 10.742], [3.181, 0.287, 11.089], [6.97, 2.878, 10.557], [3.577, 7.522, 11.824], [5.098, 4.671, 10.86], [7.88, 2.388, 12.859], [1.249, 6.35, 9.994], [0.407, 1.832, 6.828], [3.043, 1.366, 8.546], [9.001, 9.326, 8.677], [4.945, 4.82, 6.447], [0.233, 7.231, 5.778], [9.928, 6.962, 11.895], [9.237, 6.753, 6.217], [3.518, 7.66, 10.216], [8.638, 3.799, 6.502], [2.546, 6.866, 9.202], [3.883, 5.871, 7.022], [1.753, 7.31, 6.304], [0.838, 6.319, 11.544], [8.141, 3.354, 11.521], [4.206, 8.853, 12.429], [9.83, 2.774, 6.001], [2.514, 5.866, 6.126], [5.71, 3.415, 8.475], [3.244, 3.866, 12.731], [1.749, 3.406, 12.186], [7.04, 8.724, 6.3], [5.593, 4.174, 13.542], [8.221, 3.152, 17.736], [8.46, 1.379, 8.482], [5.555, 3.357, 10.047], [0.323, 0.076, 14.344], [4.424, 7.41, 7.047], [8.302, 6.628, 11.688], [5.634, 8.903, 5.496], [4.622, 4.728, 12.424], [9.322, 3.426, 16.503], [9.16, 6.843, 7.84], [8.917, 5.226, 5.789], [3.09, 1.624, 10.147], [8.003, 7.231, 10.156], [3.354, 1.25, 6.978], [6.888, 8.104, 7.822], [8.224, 4.95, 11.714], [7.098, 3.296, 6.205], [4.581, 2.198, 6.466], [8.854, 0.055, 7.632], [2.748, 3.482, 17.954], [5.58, 0.664, 12.519], [1.863, 7.658, 7.924], [7.478, 7.28, 12.836], [5.458, 7.277, 17.723], [4.089, 10.487, 12.424], [8.114, 7.74, 5.554], [9.256, 1.599, 23.489], [6.821, 1.598, 18.302], [8.244, 5.054, 19.944], [6.447, 1.597, 23.539], [9.256, 5.102, 23.487], [8.171, 8.599, 19.788], [1.517, 3.348, 21.728], [4.012, 8.598, 23.49], [5.475, 8.646, 19.769], [5.326, 5.088, 19.306], [1.728, 8.624, 18.05], [0.051, 10.346, 23.116], [0.176, 6.724, 17.543], [4.301, 3.394, 19.364], [4.007, 1.604, 23.485], [8.085, 6.734, 17.934], [7.884, 1.599, 22.016], [8.254, 0.037, 17.867], [4.048, 6.847, 21.53], [2.865, 5.092, 19.905], [9.262, 8.6, 23.49], [0.453, 10.36, 17.606], [3.014, 10.311, 17.971], [4.004, 5.102, 23.491], [6.446, 5.097, 23.54], [4.042, 3.355, 21.53], [9.143, 6.804, 16.188], [5.301, 6.848, 23.116], [6.874, 8.551, 18.109], [2.635, 5.1, 22.014], [9.431, 3.42, 19.462], [9.416, 6.786, 19.446], [4.337, 6.868, 19.359], [6.767, 3.349, 21.727], [0.054, 6.848, 23.112], [0.208, 5.103, 19.646], [2.734, 6.81, 17.997], [8.168, 1.666, 19.892], [0.182, 1.694, 19.367], [9.293, 3.347, 21.533], [1.628, 5.143, 18.274], [1.808, 1.56, 17.99], [7.884, 5.099, 22.016], [4.368, 10.318, 19.52], [9.296, 10.347, 21.532], [1.197, 5.099, 23.537], [3.161, 0.235, 13.738], [9.64, 10.386, 19.35], [1.196, 1.598, 23.543], [6.453, 8.6, 23.542], [6.77, 10.348, 21.724], [5.296, 3.349, 23.114], [4.779, 5.112, 16.184], [5.477, 1.603, 19.799], [6.772, 6.85, 21.729], [5.304, 10.347, 23.114], [1.52, 10.349, 21.728], [4.046, 10.345, 21.533], [0.178, 3.597, 17.473], [9.296, 6.85, 21.53], [5.957, 1.706, 14.875], [2.639, 8.6, 22.016], [2.633, 1.599, 22.017], [2.899, 1.588, 19.772], [5.727, 10.372, 17.825], [1.523, 6.85, 21.722], [5.336, 9.166, 15.055], [0.047, 3.347, 23.116], [10.215, 8.094, 15.087], [7.888, 8.599, 22.017], [1.203, 8.597, 23.539], [2.892, 8.633, 19.82], [9.123, 10.257, 15.641], [1.466, 8.876, 14.144], [9.358, 2.106, 15.605], [0.99, 2.561, 13.261], [1.962, 7.34, 12.285], [5.382, 2.805, 17.587], [4.536, 3.458, 15.427], [2.706, 1.642, 16.105], [6.134, 5.493, 17.592], [2.345, 8.776, 15.98], [4.247, 10.431, 15.863], [9.803, 2.108, 13.734], [0.944, 4.81, 12.013], [6.716, 8.528, 13.877], [0.172, 8.561, 19.413], [1.754, 1.435, 14.426], [7.883, 8.465, 16.182], [9.031, 4.844, 15.772]]}, "structure_after_r2SCAN": {"cell_angstrom": [10.5, 10.5, 29.0], "elements": "Si O Si O O O O O O Si O O Si O O O Si O O O Si O O O Si O O O O O Si O Si Si Si Si Si Si O O O O O Si Si O O O Si O O Si O Si Si O O Si O Si O O O O Si O O O O O Si O O Hf O O O O O O O O Hf Hf O Hf O O Hf O O O O O O O O O Hf Hf Hf Hf Hf Hf Hf O Hf O O O O O Hf Hf Hf Hf O O O Hf O O O Hf O O O Hf O O O O O Hf Hf O O O O Hf O Hf O O Ce Ce O O O O Ce O Li O Ce Li O Li O Li O O", "tags": "001010011000010001111111000001010000111000110110110101100110010001101110211221221112112121212112221212111221111211212211222211222212122112121221111111111111111111", "positions_angstrom": [[4.132, 8.754, 6.158], [2.688, 8.373, 5.457], [6.872, 1.349, 13.504], [7.721, 10.191, 6.52], [7.904, 0.168, 13.932], [3.812, 10.216, 6.766], [1.936, 1.716, 6.277], [4.585, 2.269, 10.442], [4.343, 6.41, 12.509], [5.612, 3.394, 6.87], [0.353, 2.418, 8.367], [10.269, 0.332, 6.873], [8.254, 7.881, 8.694], [9.459, 2.918, 10.57], [8.756, 3.938, 8.129], [3.432, 5.638, 8.577], [9.342, 2.672, 8.96], [2.056, 2.786, 10.697], [3.209, 0.389, 11.094], [7.016, 2.972, 10.55], [3.621, 7.612, 11.777], [5.148, 4.758, 10.815], [7.953, 2.481, 12.837], [1.271, 6.359, 10.019], [0.407, 1.832, 6.828], [3.043, 1.366, 8.546], [9.001, 9.326, 8.677], [4.945, 4.82, 6.447], [0.233, 7.231, 5.778], [9.978, 7.054, 11.886], [9.237, 6.753, 6.217], [3.533, 7.7, 10.172], [8.638, 3.799, 6.502], [2.546, 6.866, 9.202], [3.883, 5.871, 7.022], [1.753, 7.31, 6.304], [0.884, 6.405, 11.572], [8.197, 3.437, 11.503], [4.232, 8.956, 12.368], [9.83, 2.774, 6.001], [2.514, 5.866, 6.126], [5.71, 3.415, 8.475], [3.356, 3.954, 12.703], [1.857, 3.516, 12.165], [7.04, 8.724, 6.3], [5.711, 4.312, 13.49], [8.454, 3.384, 17.655], [8.46, 1.379, 8.482], [5.592, 3.418, 10.043], [0.461, 0.258, 14.248], [4.424, 7.41, 7.047], [8.357, 6.698, 11.7], [5.634, 8.903, 5.496], [4.712, 4.837, 12.386], [9.533, 3.645, 16.408], [9.16, 6.843, 7.84], [8.917, 5.226, 5.789], [3.128, 1.71, 10.129], [8.015, 7.268, 10.169], [3.354, 1.25, 6.978], [6.888, 8.104, 7.822], [8.311, 5.025, 11.705], [7.098, 3.296, 6.205], [4.581, 2.198, 6.466], [8.854, 0.055, 7.632], [2.972, 3.722, 17.875], [5.675, 0.75, 12.493], [1.863, 7.658, 7.924], [7.566, 7.351, 12.871], [5.635, 7.562, 17.626], [4.179, 10.592, 12.384], [8.114, 7.74, 5.554], [9.512, 1.863, 23.403], [7.037, 1.854, 18.222], [8.487, 5.306, 19.852], [6.703, 1.86, 23.453], [9.513, 5.365, 23.401], [8.404, 8.852, 19.708], [1.773, 3.612, 21.642], [4.269, 8.861, 23.404], [5.713, 8.902, 19.695], [5.552, 5.364, 19.208], [1.94, 8.883, 17.991], [0.308, 10.61, 23.03], [0.344, 6.943, 17.459], [4.536, 3.665, 19.278], [4.264, 1.868, 23.399], [8.269, 6.98, 17.861], [8.141, 1.862, 21.93], [8.47, 0.28, 17.78], [4.304, 7.111, 21.444], [3.101, 5.351, 19.811], [9.519, 8.863, 23.404], [0.656, 10.615, 17.519], [3.229, 10.551, 17.897], [4.26, 5.365, 23.405], [6.702, 5.361, 23.455], [4.298, 3.618, 21.444], [9.313, 7.01, 16.117], [5.558, 7.112, 23.03], [7.08, 8.795, 18.054], [2.892, 5.363, 21.928], [9.67, 3.672, 19.376], [9.636, 7.027, 19.355], [4.542, 7.128, 19.274], [7.024, 3.612, 21.641], [0.31, 7.112, 23.026], [0.451, 5.341, 19.554], [2.919, 7.074, 17.926], [8.406, 1.913, 19.804], [0.419, 1.954, 19.28], [9.55, 3.611, 21.447], [1.854, 5.385, 18.176], [2.045, 1.805, 17.905], [8.14, 5.362, 21.93], [4.6, 10.582, 19.436], [9.552, 10.61, 21.446], [1.454, 5.362, 23.452], [3.278, 0.363, 13.713], [9.861, 10.653, 19.267], [1.453, 1.861, 23.457], [6.71, 8.863, 23.456], [7.027, 10.611, 21.638], [5.553, 3.612, 23.028], [4.806, 5.368, 16.11], [5.718, 1.865, 19.718], [7.028, 7.113, 21.644], [5.56, 10.61, 23.028], [1.777, 10.612, 21.642], [4.303, 10.609, 21.447], [0.404, 3.835, 17.346], [9.553, 7.113, 21.444], [6.071, 1.817, 14.85], [2.896, 8.863, 21.93], [2.889, 1.862, 21.931], [3.149, 1.84, 19.686], [5.945, 10.628, 17.736], [1.779, 7.114, 21.636], [5.442, 9.269, 14.925], [0.304, 3.611, 23.03], [10.413, 8.298, 15.037], [8.145, 8.862, 21.931], [1.46, 8.86, 23.453], [3.128, 8.896, 19.746], [9.311, 10.467, 15.605], [1.641, 9.084, 14.068], [9.526, 2.313, 15.518], [1.121, 2.636, 13.22], [2.012, 7.45, 12.266], [5.626, 3.098, 17.513], [4.692, 3.667, 15.404], [2.922, 1.87, 16.028], [6.242, 5.763, 17.444], [2.507, 9.024, 15.917], [4.456, 10.573, 15.8], [9.942, 2.14, 13.623], [1.036, 4.923, 12.101], [6.951, 8.683, 13.918], [0.392, 8.818, 19.328], [1.932, 1.599, 14.416], [8.065, 8.695, 16.097], [9.219, 5.058, 15.678]]}, "run_times": ["melt and quench of 2 cells with the learned potential PET-MAD, 64 runs (162 atoms): 2,129 to 5,358 s each on 4 vCPUs (AMD EPYC, Intel Xeon).", "r²SCAN relaxation, 128 runs (162 atoms): 332 to 5,263 s each on 16 vCPUs (AMD EPYC, Intel Xeon).", "HSE06 single point, 4 runs (162 atoms): 456 to 1,578 s each on 16 vCPUs (AMD EPYC, Intel Xeon)."]}